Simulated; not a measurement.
{"formula": "C18H16N2", "space_group": "P-1", "property": "relaxed structure and formation energy", "method": {"name": "r²SCAN+rVV10", "program": "dft", "known_error": "On molecular and organic crystals with hydrogen in our tests, none with a Hubbard U, it put 14 formation energies 0.1 eV per atom below their measured enthalpies, and made volumes 5% too small, on average. Its competing phases and elements may have used any of our builds. Put on one zero, their energies agreed within 0.13 meV per atom in nine of ten, but about one magnetic run in fifty ended in another state."}, "notes": ["The hull is built from a list of measured and predicted phases of these elements, in the same method. Most of those were relaxed by a learned potential and then loosely by DFT, which in a few left the potential's cell as it was.", "The formation energy leaves out zero-point energy, which matters with so much hydrogen.", "The cohesive energy is relative to free atoms, and not to free molecules.", "An organic compound can lie far above the hull and still keep, since its bonds change only over high barriers.", "The groups are judged by their atoms' distances, and leave out bonds to metals.", "A label such as C1 counts that element's sites, in the structure's order.", "The formation energy is relative to graphite, H₂ molecules and N₂ molecules.", "Our list of phases has no other structure of this formula, so none was compared.", "In a crystal of molecules, the gap in r²SCAN+rVV10 was typically 35 to 45% narrower than by G₀W₀ in our tests."], "values": {"formation_energy_eV_per_atom": 0.01, "energy_above_hull_meV_per_atom": 180, "cohesive_energy_eV_per_atom": 5.15, "band_gap_eV": 2.22, "gap_is_direct": false, "least_direct_gap_eV": 2.39, "density_g_per_cm3": 1.38, "volume_Å3_per_atom": 8.72, "magnetic_order": "none", "covalent_groups_of_non_metals_per_formula_unit": {"C18H16N2": 1}, "dimensions_of_bonding": 0, "is_polar": false, "nearest_neighbours_Å": {"C–H": 1.08, "C–N": 1.29, "C–C": 1.38}, "neighbours": {"C1 and C7": "1 N at 1.29 Å and 2 C at 1.45 to 1.51 Å", "C2, C6, C11 and C15": "3 C at 1.39 to 1.51 Å", "C3, C4, C8 and C14": "2 H at 1.09 to 1.10 Å (106 to 108° apart) and 2 C at 1.50 to 1.54 Å (C–C–C 105 to 106°)", "C5, C9, C10, C12, C13, C16, C17 and C18": "1 H at 1.08 to 1.09 Å and 2 C at 1.38 to 1.40 Å (C–C–C 118 to 121°)", "H1, H2, H3, H4, H5, H6, H7, H8, H9, H10, H11, H12, H13, H14, H15 and H16": "1 C at 1.08 to 1.10 Å", "N1 and N2": "1 C at 1.29 Å and 1 N at 1.38 to 1.39 Å (C–N–N 112 to 113°)"}, "lowest_mixture_of_other_formulas": [{"formula": "C", "share_of_atoms": 0.431}, {"formula": "CH4", "space_group": "I-43m", "share_of_atoms": 0.347, "formation_energy_eV_per_atom": -0.258, "structure_is_from": "the Materials Project"}, {"formula": "NH3", "space_group": "P2_13", "share_of_atoms": 0.222, "formation_energy_eV_per_atom": -0.365, "structure_is_from": "the Materials Project"}], "energy_above_that_mixture_meV_per_atom": 180}, "structure": {"cell": {"a": 5.02, "b": 11.614, "c": 12.114, "alpha": 109.88, "beta": 100.35, "gamma": 101.22}, "sites": [["C", "2i", 0.0292, 0.0808, 0.4089], ["C", "2i", 0.0558, 0.1855, 0.2759], ["C", "2i", 0.0888, 0.7437, 0.6355], ["C", "2i", 0.1057, 0.813, 0.5475], ["C", "2i", 0.1205, 0.2061, 0.176], ["C", "2i", 0.126, 0.0861, 0.3043], ["C", "2i", 0.1727, 0.4246, 0.904], ["C", "2i", 0.216, 0.314, 0.9366], ["C", "2i", 0.2575, 0.1275, 0.1071], ["C", "2i", 0.2651, 0.0078, 0.2356], ["C", "2i", 0.2978, 0.4243, 0.8047], ["C", "2i", 0.3107, 0.5082, 0.7451], ["C", "2i", 0.3307, 0.0294, 0.1368], ["C", "2i", 0.382, 0.2479, 0.8512], ["C", "2i", 0.4198, 0.3232, 0.7732], ["C", "2i", 0.4273, 0.6106, 0.3771], ["C", "2i", 0.4424, 0.695, 0.3185], ["C", "2i", 0.45, 0.4902, 0.6542], ["H", "2i", -0.0054, 0.7509, 0.4531], ["H", "2i", 0.0307, 0.3569, 0.4124], ["H", "2i", 0.014, 0.2502, 0.9264], ["H", "2i", 0.0672, 0.2823, 0.152], ["H", "2i", 0.2149, 0.5859, 0.7708], ["H", "2i", 0.2699, 0.148, 0.7954], ["H", "2i", 0.298, 0.746, 0.6831], ["H", "2i", 0.322, 0.8525, 0.5479], ["H", "2i", 0.3069, 0.142, 0.0285], ["H", "2i", 0.3204, 0.9327, 0.2607], ["H", "2i", 0.3293, 0.3498, 0.0327], ["H", "2i", 0.3173, 0.6226, 0.4478], ["H", "2i", 0.3468, 0.7731, 0.3439], ["H", "2i", 0.4387, 0.9701, 0.0819], ["H", "2i", 0.4131, 0.7492, 0.0966], ["H", "2i", 0.4667, 0.5553, 0.6077], ["N", "2i", 0.052, 0.5098, 0.9537], ["N", "2i", 0.0558, 0.994, 0.4507]], "relaxed_in": "r²SCAN+rVV10", "before_relaxation": {"source": "a measured one from the Crystallography Open Database", "space_group": "P-1", "cell": {"a": 5.116, "b": 11.877, "c": 12.245, "alpha": 109.59, "beta": 99.93, "gamma": 100.47}, "sites": [["C", "2i", 0.0289, 0.0784, 0.4094], ["C", "2i", 0.0581, 0.1816, 0.2775], ["C", "2i", 0.086, 0.7488, 0.6345], ["C", "2i", 0.1032, 0.8169, 0.5477], ["C", "2i", 0.1242, 0.2021, 0.1795], ["C", "2i", 0.1258, 0.084, 0.305], ["C", "2i", 0.1704, 0.4264, 0.9046], ["C", "2i", 0.2091, 0.3166, 0.9352], ["C", "2i", 0.2587, 0.126, 0.1115], ["C", "2i", 0.2633, 0.0075, 0.2367], ["C", "2i", 0.2971, 0.4264, 0.8062], ["C", "2i", 0.3116, 0.5084, 0.7472], ["C", "2i", 0.3292, 0.0293, 0.14], ["C", "2i", 0.3745, 0.2519, 0.8507], ["C", "2i", 0.415, 0.327, 0.7746], ["C", "2i", 0.4316, 0.6082, 0.3735], ["C", "2i", 0.4482, 0.6904, 0.3157], ["C", "2i", 0.4487, 0.4906, 0.6575], ["H", "2i", 0.0041, 0.7604, 0.4648], ["H", "2i", 0.0203, 0.3385, 0.4089], ["H", "2i", 0.0291, 0.2597, 0.9222], ["H", "2i", 0.0774, 0.2678, 0.1594], ["H", "2i", 0.2287, 0.5754, 0.7683], ["H", "2i", 0.2712, 0.1654, 0.8005], ["H", "2i", 0.2718, 0.751, 0.6763], ["H", "2i", 0.2971, 0.8492, 0.5494], ["H", "2i", 0.304, 0.1397, 0.0441], ["H", "2i", 0.3104, 0.9417, 0.2565], ["H", "2i", 0.311, 0.3439, 0.0199], ["H", "2i", 0.3373, 0.6193, 0.4352], ["H", "2i", 0.367, 0.7579, 0.3376], ["H", "2i", 0.4231, 0.9783, 0.0924], ["H", "2i", 0.4466, 0.7481, 0.1031], ["H", "2i", 0.4614, 0.5461, 0.6168], ["N", "2i", 0.0535, 0.5108, 0.9539], ["N", "2i", 0.0565, 0.9934, 0.4501]]}}, "measured": ["Measured at 183 K: a = 5.116 Å, b = 11.877 Å, c = 12.245 Å, α = 109.59°, β = 99.93° and γ = 100.47° (Imhof and Wunderle, Acta Crystallographica E, 2012; COD 2236062). The relaxed volume is 5.9% smaller. In the measured cell, the relaxed fractional coordinates put every atom but H within 0.08 Å of its measured place, and every H within 0.23 Å. A measured place of H is often rough, above all where it was found with X-rays, which hardly see H and put it too near the atom that it is bonded to."], "notes_on_the_results": {"notes": ["DFT reaches this structure both by itself and after a learned potential has taken the relaxation's first steps. No distortion of lower symmetry was looked for, except any that an order of spins or orbitals brings, so the crystal may be unstable against one.", "Its volume ends 6% smaller than in the measured structure from which it began. The calculation leaves out thermal and zero-point expansion.", "The strongest bonds, judged by their lengths, form separate C₁₈H₁₆N₂ groups, and the shortest contact between those is H–H at 2.11 Å. Between atoms other than H it is C–N at 3.34 Å.", "No moments survive from a start with parallel spins.", "The band gap is indirect, from the zone-boundary point k = (0.5, 0, −0.5) to the zone-boundary point k = (0, 0.5, −0.5). The least direct gap lies at the zone-boundary point k = (0, 0.5, −0.5). Here k is in the reciprocal axes of the conventional cell."]}, "run_times": {"relaxation_and_ground_state": ["The learned potential PET-MAD, first guess at the structure, which DFT may not use (72 atoms): 60 s on 4 vCPUs (AMD EPYC).", "r²SCAN+rVV10 single point, 2 runs (72 atoms, 16 k-points, spin-polarised): 24 to 30 s each on 16 vCPUs (Intel Xeon).", "r²SCAN+rVV10 relaxation, 5 runs (72 atoms): from 13 s (16 k-points, 2 steps) to 45 s (72 k-points, 2 steps) on 16 vCPUs (Intel Xeon), summing to 2.6 min.", "r²SCAN+rVV10 single point with band energies, 2 runs (72 atoms, 16 k-points): 19 s (bands at 14 k-points) and 37 s (bands at 82 k-points) on 16 vCPUs (Intel Xeon).", "Together these used 75 vCPU-minutes."]}}